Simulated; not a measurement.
{"formula": "Hf2RuPdSb2", "space_group": "I-42d", "property": "lattice thermal conductivity", "of": {"temperature_K": 600}, "method": {"name": "the phonons' Boltzmann equation with three-phonon, four-phonon and isotope scattering, and wave-like tunnelling between branches, on forces from r²SCAN", "program": "The DFT code, phono3py 4.13 and FourPhonon 1.3, with our own scripts for the force constants", "known_error": "In our test of r²SCAN near 300 K on 44 crystals that are bonded in three dimensions, it lay typically 13% above single crystals' measured values and 50% above polycrystals', and one in ten was off by a factor of 2."}, "notes": ["The crystal is taken as perfectly ordered, and any mixing of its elements on one kind of site, as in a solid solution, would usually lower the conductivity, and greatly if their masses differ widely.", "The conductivity is a mean over directions, for the perfect lattice as it is at 0 K, whether or not that survives to this temperature.", "The force constants were fitted to the forces in 118 randomly displaced supercells, with Born charges found by perturbation theory with r²SCAN.", "The strongest bonds set the cubic forces' share, which says little of a loosely held atom.", "The carriers' medians are weighted by the heat that each mode carries, and that of the free path needn't be the product of the other two. These medians follow whichever modes still carry the heat, so more scattering can raise them.", "Branches are counted from the lowest at each wavevector.", "The phonons' mesh has 810 wavevectors, and a listed mode's share of the heat is that of all its equivalent wavevectors together. The modes nearest Γ also stand for the longer waves that the mesh misses, so their shares, and those of the lowest frequencies, depend on the mesh.", "Tunnelling between branches is in the conductivity, and is left out of the shares of the heat and of the medians.", "Wavevectors q are in the reciprocal axes of the conventional cell.", "The values leave out spin–orbit coupling."], "caution": "The crystal's structure or ground state is in some doubt; see the notes after the results.", "values": {"conductivity_W_per_m_K": 6.0, "conductivity_by_axis_W_per_m_K": {"a": 6.0, "b": 6.0, "c": 6.0}, "isotopically_pure_conductivity_W_per_m_K": 6.0, "conductivity_in_100_nm_grains_W_per_m_K": 4.1, "frequency_below_which_heat_is_carried_in_100_nm_grains_cm-1": {"50%": 71, "90%": 138}, "percent_of_heat_by_the_lowest_three_branches_in_100_nm_grains": 63, "lattice_thermal_diffusivity_mm2_per_s": 3.0, "isochoric_heat_capacity_MJ_per_m3_K": 1.97, "heat_carriers": {"median_free_path_nm": 33, "median_speed_km_per_s": 2.4, "median_lifetime_ps": 11, "percent_of_heat_capacity_that_carries_half_the_heat": 1.5}, "frequency_below_which_heat_is_carried_cm-1": {"50%": 58, "90%": 126}, "percent_of_heat_by_frequency_cm-1": {"0 to 20": 8, "20 to 40": 26, "40 to 60": 19, "60 to 80": 17, "80 to 100": 12, "100 to 120": 6, "120 to 140": 5, "140 to 160": 4, "over 160": 3}, "percent_of_heat_by_branch": {"1": 22, "2": 23, "3": 29, "4": 3, "5": 3, "6": 1, "7 to 36": 19}, "modes_that_carry_the_most_heat": [{"branch": 3, "at": "q = (1/9, 0, 0)", "equivalent_wavevectors": 4, "frequency_cm-1": 27, "speed_km_per_s": 4.5, "lifetime_ps": 69, "percent_of_heat": 4.0}, {"branch": 3, "at": "q = (1/9, 0, 1/5)", "equivalent_wavevectors": 8, "frequency_cm-1": 37, "speed_km_per_s": 4.6, "lifetime_ps": 39, "percent_of_heat": 3.7}, {"branch": 3, "at": "q = (0, 0, 1/5)", "equivalent_wavevectors": 2, "frequency_cm-1": 24, "speed_km_per_s": 4.5, "lifetime_ps": 97, "percent_of_heat": 2.4}, {"branch": 2, "at": "q = (1/9, 0, 1/5)", "equivalent_wavevectors": 8, "frequency_cm-1": 20, "speed_km_per_s": 2.5, "lifetime_ps": 73, "percent_of_heat": 2.2}, {"branch": 3, "at": "q = (1/9, 1/9, 1/5)", "equivalent_wavevectors": 8, "frequency_cm-1": 46, "speed_km_per_s": 4.5, "lifetime_ps": 24, "percent_of_heat": 2.0}, {"branch": 1, "at": "q = (1/9, 0, 1/5)", "equivalent_wavevectors": 8, "frequency_cm-1": 18, "speed_km_per_s": 2.3, "lifetime_ps": 80, "percent_of_heat": 2.0}, {"branch": 1, "at": "q = (1/9, 0, 0)", "equivalent_wavevectors": 4, "frequency_cm-1": 15, "speed_km_per_s": 2.5, "lifetime_ps": 99, "percent_of_heat": 1.8}, {"branch": 2, "at": "q = (1/9, 0, 0)", "equivalent_wavevectors": 4, "frequency_cm-1": 15, "speed_km_per_s": 2.5, "lifetime_ps": 96, "percent_of_heat": 1.8}], "heat_capacity_weighted_anharmonic_linewidth_percent_of_frequency": 1.1, "cubic_forces_at_classical_thermal_displacements_percent_of_harmonic": 18, "four_phonon_percent_of_heat_carrying_phonons_scattering": 5, "tunnelling_percent_of_conductivity": 6}, "structure": {"cell": {"a": 6.305, "c": 12.571}, "sites": [["Hf", "8d", 0.244, 0.25, 0.125], ["Ru", "4a", 0, 0, 0], ["Pd", "4b", 0, 0, 0.5], ["Sb", "8d", 0.7554, 0.25, 0.125]], "relaxed_in": "r²SCAN", "starting_structure": "a calculated one from the Open Quantum Materials Database"}, "ground_state": {"method": "r²SCAN", "program": "dft", "energy_above_hull_meV_per_atom": 0, "magnetic_order": "none"}, "notes_on_the_results": {"notes": ["The conductivity would be 6% higher without four-phonon scattering, and unchanged in the relaxation-time approximation.", "Our own correction for the longest sound waves, which phono3py's mesh samples poorly, gives 10% of the conductivity.", "The grains' walls are taken to scatter every phonon. The conductivity in grains includes 0.38 W/(m K) of tunnelling, which was calculated again with the walls' scattering added to the modes' widths.", "Tunnelling isn't calculated again for the mean values without four-phonon scattering and with one isotope of each element, but is held at 0.38 W/(m K).", "By the fitted force constants, the lowest optical mode at Γ is 97 cm⁻¹, with 64% of its kinetic energy on Hf and 36% on Sb; and the lowest mode of the waves that double the cell, at the zone-boundary point q = (0, 0, 1), is 64 cm⁻¹, moving the atoms mostly perpendicular to c, with 45% of its kinetic energy on Hf, 30% on Sb, 12% on Pd and 12% on Ru. A mode can be low because its atoms are heavy, so these shares needn't show which atom is held most loosely.", "A separate calculation of its harmonic spectrum, by frozen waves, found no imaginary mode at its own wavevectors.", "The remaining notes are on the crystal's structure and ground state.", "Without spin–orbit coupling, a narrow gap in r²SCAN of a compound of Sb, Te, Hg or Tl can be too wide as well as too narrow."]}, "run_times": {"this_property": ["Drawing of randomly displaced supercells: 2 s on 4 vCPUs (AMD EPYC).", "r²SCAN single point, 112 runs: from 12 s (36 atoms, 12 k-points) to 2.0 min (60 atoms, 9 k-points) on 16 vCPUs, summing to 80 min.", "r²SCAN single point, 10 runs (36 atoms, 9 k-points): 72 to 79 s each on 4 vCPUs (Intel Xeon), summing to 13 min.", "r²SCAN DFPT permittivity and Born charges with their ground state (12 atoms, 5×5×5 k-mesh, further k-points of its own for the field's response): 48 s on 16 vCPUs (AMD EPYC).", "phono3py and FourPhonon, phonon Boltzmann transport with three-phonon scattering and randomly sampled four-phonon processes, after a fit of force constants to given forces (12 atoms, 810 three-phonon q-points): 4.9 min on 16 vCPUs (AMD EPYC).", "Together these used 24 vCPU-hours."]}}